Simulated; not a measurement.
{"formula": "YRhPdSn", "space_group": "F-43m", "property": "plasma frequency and Fermi velocity", "method": {"name": "r²SCAN", "program": "The DFT code and BoltzTraP2 26.3.1", "known_error": "In our tests on 28 metals, its plasma frequencies missed the measured ones by 13% in the median and were mostly too high, most of all in the magnets Fe and FeSn, at 1.7 and 2.6 times the measured."}, "notes": ["BoltzTraP2 interpolated the bands from 104 irreducible k-points. The sums over the Fermi surface are at 300 K, without spin–orbit coupling. The plasma frequency is Drude's, unscreened. All electrons are taken to have one mean free path λ, which isn't calculated. Correlations that make electrons heavier are left out."], "values": {"plasma_frequency_eV": 5.08, "rms_fermi_velocity_1e5_m_per_s": 5.59, "resistivity_times_mean_free_path_1e-16_ohm_m2": 11.1}, "structure": {"cell": {"a": 6.682}, "sites": [["Y", "4a", 0, 0, 0], ["Rh", "4c", 0.25, 0.25, 0.25], ["Pd", "4d", 0.75, 0.75, 0.75], ["Sn", "4b", 0.5, 0.5, 0.5]], "relaxed_in": "r²SCAN", "starting_structure": "a calculated one from the Alexandria database"}, "ground_state": {"method": "r²SCAN", "program": "dft", "energy_above_hull_meV_per_atom": 70, "magnetic_order": "none"}, "notes_on_the_results": {"notes": ["On their own k-mesh, these sums have 0.59 states per eV and atom at the Fermi level."]}, "run_times": {"this_property": ["r²SCAN single point with band energies, 3 runs (4 atoms, 9×9×9 k-mesh): from 8 s (bands at 45 k-points) to 22 s (bands at 320 k-points) on 4 vCPUs (AMD EPYC), summing to 41 s.", "BoltzTraP2, band interpolation and Boltzmann transport, 2 runs (4 atoms, 3 bands): 7 s (104 irreducible k-points) and 8 s (45 irreducible k-points) on 4 vCPUs (Intel Xeon).", "Together these used 3.7 vCPU-minutes."]}}